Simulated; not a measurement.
{"material": "amorphous Ni₈₁B₁₉", "nominal_atomic_percent": {"B": 19.0, "Ni": 81.0}, "how_its_cells_were_made": "The learned potential PET-MAD-S 1.6 cooled 6 melts of about 100 atoms (starting temperature 2400 to 2700 K) at 66 to 73 K/ps, with its pressure corrected to DFT's, to 45% of their starting temperature, and then to 300 K in a few ps. VASP, in r²SCAN at one k-point, with collinear spin from a ferromagnetic start, then relaxed each glass's atoms and volume at 0 K. So fast a quench leaves more disorder than a real glass has, and the composition may really crystallise or unmix.", "cell": "Number 2 of 6. One cell's values scatter about the glass's.", "atoms_in_the_cell": {"B": 18, "Ni": 79}, "structure": {"method": "A learned potential's quench, relaxed in r²SCAN by VASP.", "cubic_cell_side_angstrom": 9.818, "positions_angstrom": {"B": [[6.4, 2.45, 9.48], [1.41, 2.68, 3.06], [5.41, 6.36, 4.23], [3.13, 9.54, 7.14], [1.56, 4.52, 9.54], [1.38, 4.6, 6.13], [1.15, 8.8, 4.72], [8.58, 4.55, 8.24], [8.1, 4.62, 4.53], [2.92, 0.77, 0.26], [9.07, 4.15, 1.68], [0.24, 7.37, 9.19], [5.39, 5.6, 0.41], [6.38, 6.84, 7.25], [0.64, 9.6, 1.92], [8.27, 7.29, 2.19], [8.93, 1.76, 5.45], [5.98, 0.56, 4.48]], "Ni": [[7.85, 1.25, 3.74], [5.46, 3.54, 6.86], [9.39, 8.87, 8.03], [7.87, 0.81, 9.04], [8.22, 8.05, 0.18], [7.18, 1.62, 1.35], [4.26, 5.71, 8.49], [1.26, 4.14, 1.68], [5.72, 7.82, 5.47], [1.81, 0.84, 8.39], [1.59, 0.29, 6.08], [7.52, 2.8, 7.74], [1.55, 6.8, 4.27], [2.44, 2.66, 0.08], [5.69, 1.23, 8.13], [7.32, 5.16, 6.38], [1.98, 6.44, 9.56], [9.38, 7.94, 3.8], [3.98, 0.3, 3.89], [4.92, 2.11, 5.2], [4.58, 3.29, 8.93], [0.31, 3.15, 8.78], [1.97, 8.15, 7.93], [9.45, 5.61, 2.87], [4.02, 9.53, 8.91], [4.83, 0.0, 6.21], [2.08, 8.69, 2.97], [3.96, 9.34, 1.55], [5.04, 5.66, 2.37], [9.55, 2.18, 1.88], [4.4, 7.82, 3.32], [3.47, 4.73, 0.7], [3.57, 1.85, 7.17], [7.21, 8.77, 4.06], [8.49, 9.48, 2.02], [2.42, 6.25, 2.21], [4.98, 5.73, 6.25], [2.56, 4.15, 7.92], [8.25, 6.6, 8.17], [5.6, 4.38, 4.35], [2.19, 1.18, 2.04], [0.5, 0.74, 3.75], [2.51, 1.97, 4.51], [4.05, 7.21, 0.68], [6.83, 8.81, 7.67], [0.54, 5.54, 7.73], [6.55, 4.84, 8.71], [7.25, 2.99, 5.23], [0.37, 7.51, 1.51], [5.6, 2.3, 3.05], [8.11, 3.44, 0.17], [0.54, 7.65, 6.24], [9.44, 1.33, 7.31], [7.31, 6.31, 3.8], [7.53, 3.76, 2.82], [6.13, 9.44, 0.2], [3.51, 3.48, 2.8], [3.06, 8.29, 5.41], [4.69, 1.61, 0.79], [9.58, 5.45, 0.17], [2.59, 6.15, 6.51], [9.5, 3.13, 4.11], [9.09, 9.56, 5.55], [5.78, 3.73, 1.13], [1.45, 2.61, 6.49], [8.0, 7.49, 5.96], [3.39, 3.89, 5.67], [0.13, 0.65, 0.16], [9.27, 3.69, 6.46], [1.92, 8.86, 0.41], [5.93, 0.08, 2.54], [3.57, 5.77, 4.28], [6.35, 7.72, 1.85], [7.39, 5.67, 1.21], [4.4, 7.77, 7.44], [9.59, 5.66, 5.28], [6.09, 7.19, 9.24], [1.64, 4.41, 4.11], [7.1, 0.82, 6.16]]}}, "density": {"method": "The volume that VASP's r²SCAN gave after the learned potential's quench.", "known_error": "Against 31 measured amorphous metals it was 3% high on average, and its root-mean-square error in a change was 9%.", "g_per_cm3": 8.48}}